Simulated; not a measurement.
{"formula": "KNa2P3O6N3H3·2H2O", "space_group": "P-1", "property": "elastic stiffness", "method": {"name": "r²SCAN, from the stresses under strains of about 1% with the atoms relaxed, at 0 K", "program": "dft", "known_error": "In our tests of r²SCAN on semiconductors and insulators without moments, the bulk modulus was typically 6% from the measured one (167 crystals), and the shear modulus 4%, mostly too high (57)."}, "notes": ["The constants are the independent ones, in Voigt's notation, with x along a and y in the plane of a and b.", "The first three moduli are a polycrystal's, as Hill's means of Reuss's and Voigt's bounds, and they give the sound speeds and the Debye temperature. The hydrostatic bulk modulus is a single crystal's, in the limit of zero pressure. The minimum conductivity is Cahill's estimate of what vibrations alone would carry in the same solid fully disordered, at high temperature, and isn't the crystal's.", "An elastically stable crystal can still have unstable vibrations.", "The remaining notes are on the crystal's structure and ground state.", "The gap in r²SCAN is typically 20 to 30% too narrow, by our tests."], "structure": {"cell": {"a": 7.904, "b": 7.984, "c": 8.479, "alpha": 76.31, "beta": 83.3, "gamma": 77.03}, "sites": [["K", "2i", 0.1199, 0.214, 0.4502], ["Na", "2i", 0.3508, 0.3477, 0.0055], ["Na", "2i", 0.4277, 0.4863, 0.3342], ["P", "2i", 0.0518, 0.6643, 0.151], ["P", "2i", 0.2493, 0.7904, 0.8449], ["P", "2i", 0.2883, 0.9111, 0.1398], ["O", "2i", 0.1399, 0.3226, 0.8024], ["O", "2i", 0.1781, 0.4961, 0.2089], ["O", "2i", 0.1968, 0.8813, 0.6748], ["O", "2i", 0.2605, 0.0892, 0.1794], ["O", "2i", 0.269, 0.5568, 0.5647], ["O", "2i", 0.4004, 0.6371, 0.8659], ["O", "2i", 0.4446, 0.7722, 0.1964], ["O", "2i", 0.4531, 0.1959, 0.5109], ["N", "2i", 0.0737, 0.7194, 0.9468], ["N", "2i", 0.1091, 0.8272, 0.2182], ["N", "2i", 0.2875, 0.9416, 0.9364], ["H", "2i", 0.0048, 0.927, 0.2264], ["H", "2i", 0.0416, 0.2149, 0.1026], ["H", "2i", 0.2218, 0.4769, 0.658], ["H", "2i", 0.2457, 0.6717, 0.5924], ["H", "2i", 0.2573, 0.0702, 0.8759], ["H", "2i", 0.4439, 0.8707, 0.5368], ["H", "2i", 0.4838, 0.1976, 0.6192]], "relaxed_in": "r²SCAN", "starting_structure": "a calculated one from the Materials Project"}, "values": {"bulk_modulus_GPa": 33.0, "shear_modulus_GPa": 17.0, "young_modulus_GPa": 43.6, "poisson_ratio": 0.28, "elastically_stable": true, "elastic_constants_GPa": {"C11": 51.0, "C12": 21.0, "C13": 21.6, "C22": 62.6, "C23": 23.4, "C33": 62.6, "C44": 18.3, "C55": 14.9, "C66": 20.3, "C14": -2.8, "C15": -0.5, "C16": -6.3, "C24": -5.1, "C25": -3.1, "C26": -3.5, "C34": 5.6, "C35": -4.9, "C36": -2.4, "C45": -0.8, "C46": -0.9, "C56": -5.3}, "density_g_per_cm3": 2.33, "hydrostatic_bulk_modulus_GPa": 31.8, "bulk_modulus_bounds_GPa": [31.8, 34.2], "shear_modulus_bounds_GPa": [16.0, 18.0], "universal_anisotropy_index": 0.72, "bulk_over_shear_modulus": 1.94, "young_moduli_along_x_y_z_GPa": [38.6, 47.6, 45.3], "linear_compressibilities_along_x_y_z_per_TPa": [13.5, 9.43, 8.57], "longitudinal_sound_speed_km_per_s": 4.89, "transverse_sound_speed_km_per_s": 2.7, "mean_sound_speed_km_per_s": 3.01, "debye_temperature_K": 409, "minimum_lattice_thermal_conductivity_W_per_m_K": 1.2}, "ground_state": {"method": "r²SCAN", "program": "dft", "energy_above_hull_meV_per_atom": 62, "magnetic_order": "none"}, "run_times": {"this_property": ["r²SCAN relaxation in a fixed cell for the elastic constants, 3 runs (48 atoms, 48 k-points, 7 steps): 5 s each on one H100 GPU, summing to 15 s.", "r²SCAN relaxation in a fixed cell for the elastic constants, 10 runs (48 atoms, 48 k-points): from 26 s to 1.7 min (both of those: 6 steps) on 16 vCPUs, summing to 8.2 min.", "Together these used 2.2 vCPU-hours and 15 s of an H100."]}}